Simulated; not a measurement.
{"material": "amorphous SiO₂/largely crystalline HfO₂ with an oxide layer of 50% Ag and 50% Lu, at 10.9×10¹⁴ cations/cm²", "family": "thinner and thicker dipole layers between amorphous silica and largely crystalline hafnia", "design": {"dopant": "Lu", "codopant": "Ag", "share": 50, "cations": 12}, "added_cations_1e14_per_cm2": {"Ag": 5.44, "Lu": 5.44}, "method": "Learned potentials made this structure. NEP89 quenched the two films, and PET-MAD relaxed them, and then, with every mass set to 25 u, melted the middle of the stack at 5000 K, held it at 3200 K for 4.5 ps, cooled it to 1400 K in 9 ps and then to 100 K, and relaxed it. r²SCAN at 500 eV (PAW, Γ point, dipole correction) then relaxed it for up to 12 steps, towards 0.12 eV/Å. Atoms tagged 0 stayed where the potentials put them, and those tagged 2 moved as one body. The undoped stacks' and crystalline oxides' values were calculated beforehand in the DFT code, with the same PAW files. A threshold shift is the vacuum step of a blank, which is the same stack with a layer of HfO₂, less this stack's. The blank's layer has as many cations as this one. What HSE06 adds to the blank is taken from a blank with eight. No cell was tested for whether bonds still join the silica to the hafnia.", "check_against_measurements": "At this dose the method failed its check. With La, Al and Y, mean shifts from the blank were 0.37 V off, where predicting no shift gives 0.29, though the three came out in the measured order. From the stack with no layer, which wasn't the check's zero, they were 0.20 V off. The measured values were interpolated or scaled from other doses, and the other elements and quantities are unchecked at this one. No measured shift was compared for Ag. No measured shift was compared for Lu.", "limits": "There is no silicon channel, gate metal or fixed charge, and the layer was put at the interface by hand. The potentials have no explicit long-range electrostatics. PET-MAD's energies favour large dipoles more than r²SCAN's do, so it probably exaggerates differences between layers. The slab's free faces can set its gap. The melt's height is fixed by an assumed volume for each oxide, which the added thickness mostly repeats.", "note": "This is one small glass. Its step scatters from glass to glass by 0.6 to 1.2 V, depending on the layer, so only the mean of many is a prediction. A state's shares are as the DFT code divides it among the atoms, and another division would give other shares.", "zero_of_the_shifts": "The blank only adds HfO₂ to HfO₂, which should shift nothing, yet its vacuum step lies 0.41 ± 0.05 V from that of the stack with no layer, for an unknown cause. So the zero of these shifts is unsure by about that much, and those from the blank were mostly more negative than the measured ones.", "threshold_shift_of_all_cells_V": {"mean": -1.001, "standard_error": 0.092, "cells": 122, "mean_from_the_stack_with_no_layer": -0.573}, "r2SCAN": {"vacuum_step_hafnia_less_silica_eV": -1.468, "slab_gap_eV": 2.54, "highest_filled_state_shares": {"O": 0.5, "Si": 0.01, "Hf": 0.01, "Ag": 0.46, "Lu": 0.01}, "lowest_empty_state_shares": {"O": 0.43, "Si": 0.04, "Hf": 0.03, "Ag": 0.49, "Lu": 0.02}, "threshold_shift_V": -0.416, "largest_force_left_eV_per_angstrom": 0.949, "dopants": {"Ag": {"effective_coordination_number": 2.84, "oxygen_bond_angstrom": 2.278, "share_of_its_oxygens_on_Si": 0.71, "share_of_its_oxygens_on_Hf": 0.43}, "Lu": {"effective_coordination_number": 5.2, "oxygen_bond_angstrom": 2.191, "share_of_its_oxygens_on_Si": 0.3, "share_of_its_oxygens_on_Hf": 0.65}}, "Si_O_Si_bridges": 41, "oxygens_on_one_Si": 14, "O_O_bonds": 0}, "structure_from_the_learned_potentials": {"cell_angstrom": [10.5, 10.5, 30.0], "elements": "O O O Si O O O Si Si Si O O O O Si O O O O O O O O O O Si Si O O O Si Si O Si O O Si O O O Si Si Si O Si O O Si O O O O O O O O Si O Si O O Si Si O Si O Si Si O Si O O O Hf O O Hf O O Hf O O O Hf O O Hf Hf Hf O O Hf Hf O O O Hf Hf O O O O O O O Hf O Hf Hf Hf O O O O O O O Hf O O Hf O O Hf O Hf O O O Hf Hf O Hf O O O O O O O O Hf Hf O O O Ag O Ag O Ag Lu O Lu O Lu O O Lu Lu O Lu Ag O O O Ag Ag", "tags": "100111011010110110000010100110101110001000001010011100100010110000110111221221111112122221112211212222122111121212221111221121111111212112222121111111111111111111111111", "positions_angstrom": [[8.383, 9.703, 12.135], [8.244, 7.063, 5.181], [1.873, 1.411, 7.0], [2.028, 4.34, 10.812], [4.818, 2.829, 14.637], [2.007, 5.852, 10.134], [1.326, 9.439, 7.269], [7.021, 5.963, 10.784], [9.988, 2.937, 9.568], [7.905, 9.722, 8.476], [6.802, 2.151, 12.262], [9.821, 8.393, 6.459], [7.877, 7.289, 11.206], [0.944, 3.186, 10.289], [4.308, 3.884, 6.39], [3.061, 10.433, 12.214], [6.0, 3.052, 9.897], [9.495, 9.501, 8.806], [7.973, 9.884, 5.266], [5.726, 4.216, 5.666], [7.394, 2.097, 5.533], [3.8, 10.243, 7.494], [8.519, 1.991, 15.984], [7.485, 3.846, 7.583], [7.223, 5.81, 9.2], [7.238, 3.66, 5.97], [0.405, 1.994, 6.75], [8.673, 2.36, 10.382], [4.877, 8.621, 15.626], [1.698, 5.361, 7.736], [4.86, 7.501, 12.005], [2.68, 9.256, 8.117], [3.546, 3.82, 10.538], [2.46, 9.233, 11.277], [1.799, 4.458, 12.413], [7.784, 0.582, 7.596], [1.443, 4.853, 6.206], [3.001, 4.612, 5.695], [7.487, 4.561, 11.467], [8.394, 4.509, 5.191], [8.338, 4.94, 8.441], [3.43, 1.327, 7.39], [1.965, 6.646, 8.675], [0.536, 7.417, 8.732], [7.363, 8.882, 11.285], [4.382, 4.26, 7.993], [9.513, 4.474, 9.404], [0.031, 8.687, 7.862], [7.431, 8.528, 7.438], [2.49, 9.634, 9.686], [3.42, 7.906, 11.469], [5.467, 6.27, 11.132], [0.649, 3.451, 6.113], [0.347, 5.81, 5.402], [7.079, 9.582, 9.832], [4.195, 2.248, 6.302], [9.213, 5.822, 5.718], [9.158, 5.789, 7.344], [7.25, 2.989, 10.977], [9.852, 1.128, 5.869], [5.84, 8.788, 11.906], [0.868, 4.424, 13.822], [8.248, 0.815, 6.042], [3.086, 7.684, 8.057], [8.273, 8.459, 6.023], [10.147, 2.132, 8.145], [4.639, 2.611, 16.25], [4.488, 3.289, 9.324], [3.798, 1.894, 8.862], [5.794, 7.546, 14.807], [0.98, 8.844, 11.712], [4.814, 6.984, 13.568], [9.067, 1.063, 22.543], [5.143, 9.899, 23.244], [8.112, 10.201, 20.439], [3.869, 2.757, 24.441], [5.342, 6.22, 22.931], [5.65, 7.321, 19.208], [9.375, 7.941, 22.084], [2.072, 4.621, 20.73], [9.603, 0.15, 17.459], [6.337, 9.928, 18.505], [1.556, 0.912, 18.785], [2.763, 7.782, 24.188], [6.839, 0.414, 14.88], [0.975, 4.433, 22.748], [5.236, 2.687, 22.901], [7.696, 1.02, 24.079], [0.305, 6.429, 22.731], [3.281, 3.233, 16.841], [9.74, 2.464, 20.393], [8.393, 3.82, 16.974], [2.522, 4.436, 24.051], [3.324, 9.737, 24.636], [8.837, 3.905, 22.253], [6.984, 6.974, 21.841], [10.404, 2.631, 23.008], [6.121, 0.587, 20.146], [5.942, 8.168, 23.733], [6.791, 6.007, 24.428], [3.729, 4.34, 22.406], [6.257, 4.405, 22.524], [6.063, 2.588, 20.752], [8.657, 9.541, 24.042], [1.068, 8.377, 23.278], [2.048, 4.878, 16.99], [9.318, 7.787, 18.861], [9.536, 0.757, 19.413], [7.951, 3.343, 20.441], [7.918, 7.641, 23.603], [10.398, 3.36, 16.957], [9.065, 2.69, 24.561], [4.066, 0.83, 19.581], [1.392, 2.766, 24.613], [1.493, 6.191, 24.492], [1.047, 0.774, 23.073], [0.974, 6.705, 17.488], [3.933, 8.076, 20.38], [3.488, 8.734, 18.276], [0.434, 5.936, 20.771], [10.154, 9.87, 22.48], [3.796, 7.81, 22.53], [2.573, 9.328, 20.846], [4.855, 7.4, 17.406], [6.08, 0.077, 24.819], [10.102, 5.965, 18.757], [5.504, 9.371, 21.154], [8.374, 4.672, 19.055], [6.176, 2.888, 16.812], [0.011, 1.524, 15.953], [2.272, 0.787, 20.674], [9.686, 8.231, 15.372], [7.829, 4.333, 23.926], [4.54, 0.987, 16.604], [6.36, 0.958, 22.514], [7.73, 1.849, 18.888], [3.303, 6.19, 20.497], [6.59, 2.772, 24.409], [9.221, 6.066, 23.939], [3.746, 0.96, 22.565], [3.948, 6.048, 24.45], [3.124, 0.152, 17.793], [2.622, 1.156, 24.212], [0.293, 10.35, 20.686], [6.132, 6.521, 16.021], [1.633, 10.359, 16.365], [4.034, 4.832, 14.092], [10.102, 0.415, 14.399], [0.702, 8.687, 13.838], [10.087, 5.387, 13.541], [3.278, 9.977, 14.584], [6.959, 2.524, 14.369], [1.795, 5.106, 14.978], [7.48, 8.167, 20.064], [7.816, 4.332, 15.1], [6.919, 0.758, 16.986], [9.104, 5.716, 16.906], [7.24, 7.829, 14.16], [8.4, 9.722, 14.187], [8.672, 6.281, 14.934], [3.642, 5.947, 17.233], [0.148, 8.701, 17.136], [1.423, 1.165, 13.051], [1.877, 2.658, 21.246], [1.391, 4.508, 18.884], [0.592, 2.88, 14.27], [10.417, 6.869, 11.798], [4.956, 0.956, 12.227]]}, "structure_after_r2SCAN": {"cell_angstrom": [10.5, 10.5, 30.0], "elements": "O O O Si O O O Si Si Si O O O O Si O O O O O O O O O O Si Si O O O Si Si O Si O O Si O O O Si Si Si O Si O O Si O O O O O O O O Si O Si O O Si Si O Si O Si Si O Si O O O Hf O O Hf O O Hf O O O Hf O O Hf Hf Hf O O Hf Hf O O O Hf Hf O O O O O O O Hf O Hf Hf Hf O O O O O O O Hf O O Hf O O Hf O Hf O O O Hf Hf O Hf O O O O O O O O Hf Hf O O O Ag O Ag O Ag Lu O Lu O Lu O O Lu Lu O Lu Ag O O O Ag Ag", "tags": "100111011010110110000010100110101110001000001010011100100010110000110111221221111112122221112211212222122111121212221111221121111111212112222121111111111111111111111111", "positions_angstrom": [[8.387, 9.833, 12.015], [8.244, 7.063, 5.181], [1.873, 1.411, 7.0], [2.046, 4.375, 10.823], [4.654, 2.934, 14.53], [2.06, 5.869, 10.13], [1.326, 9.439, 7.269], [7.017, 6.051, 10.751], [10.01, 2.956, 9.565], [7.905, 9.722, 8.476], [6.844, 2.26, 12.25], [9.821, 8.393, 6.459], [7.862, 7.379, 11.128], [0.957, 3.223, 10.304], [4.308, 3.884, 6.39], [3.181, 10.7, 12.01], [6.01, 3.077, 9.885], [9.495, 9.501, 8.806], [7.973, 9.884, 5.266], [5.726, 4.216, 5.666], [7.394, 2.097, 5.533], [3.8, 10.243, 7.494], [8.532, 2.228, 15.707], [7.485, 3.846, 7.583], [7.208, 5.82, 9.172], [7.238, 3.66, 5.97], [0.405, 1.994, 6.75], [8.686, 2.406, 10.38], [5.051, 8.888, 15.506], [1.698, 5.361, 7.736], [4.869, 7.6, 12.012], [2.68, 9.256, 8.117], [3.554, 3.821, 10.547], [2.499, 9.39, 11.303], [1.836, 4.507, 12.434], [7.784, 0.582, 7.596], [1.443, 4.853, 6.206], [3.001, 4.612, 5.695], [7.492, 4.648, 11.433], [8.394, 4.509, 5.191], [8.338, 4.94, 8.441], [3.43, 1.327, 7.39], [1.965, 6.646, 8.675], [0.536, 7.417, 8.732], [7.362, 8.949, 11.243], [4.382, 4.26, 7.993], [9.529, 4.485, 9.381], [0.031, 8.687, 7.862], [7.431, 8.528, 7.438], [2.406, 9.626, 9.682], [3.423, 8.039, 11.516], [5.462, 6.357, 11.143], [0.649, 3.451, 6.113], [0.347, 5.81, 5.402], [7.022, 9.633, 9.791], [4.195, 2.248, 6.302], [9.213, 5.822, 5.718], [9.158, 5.789, 7.344], [7.282, 3.077, 10.954], [9.852, 1.128, 5.869], [5.84, 8.886, 11.88], [0.995, 4.601, 13.889], [8.248, 0.815, 6.042], [3.086, 7.684, 8.057], [8.273, 8.459, 6.023], [10.147, 2.132, 8.145], [4.472, 2.742, 16.156], [4.486, 3.295, 9.325], [3.798, 1.894, 8.862], [5.911, 7.724, 14.753], [1.088, 9.119, 12.013], [4.848, 7.109, 13.593], [8.773, 1.349, 22.476], [4.849, 10.185, 23.177], [7.932, 10.628, 20.114], [3.575, 3.043, 24.374], [5.048, 6.506, 22.864], [5.696, 7.689, 19.225], [9.065, 8.251, 21.937], [1.973, 4.906, 20.679], [9.281, 0.282, 17.348], [5.968, 10.331, 18.302], [1.264, 1.122, 18.755], [2.469, 8.068, 24.12], [6.849, 0.506, 14.826], [0.681, 4.719, 22.681], [4.942, 2.973, 22.834], [7.402, 1.306, 24.012], [0.011, 6.715, 22.664], [3.352, 3.678, 16.829], [9.65, 2.777, 20.538], [8.411, 3.857, 17.027], [2.228, 4.722, 23.983], [3.03, 10.023, 24.569], [8.561, 4.243, 22.207], [6.726, 7.253, 21.816], [10.11, 2.917, 22.941], [5.878, 0.819, 20.047], [5.648, 8.454, 23.666], [6.497, 6.293, 24.361], [3.435, 4.626, 22.338], [5.963, 4.691, 22.457], [6.019, 2.807, 20.55], [8.363, 9.827, 23.974], [0.774, 8.664, 23.211], [2.257, 5.405, 16.971], [9.171, 7.935, 18.763], [9.615, 1.24, 19.203], [7.86, 3.64, 20.331], [7.624, 7.928, 23.535], [10.215, 3.027, 17.405], [8.771, 2.976, 24.494], [3.795, 1.111, 19.524], [1.098, 3.052, 24.546], [1.199, 6.477, 24.425], [0.753, 1.06, 23.006], [1.02, 7.081, 17.508], [3.817, 8.329, 20.265], [3.47, 8.958, 18.221], [0.361, 6.254, 20.719], [9.86, 10.156, 22.412], [3.502, 8.096, 22.462], [2.377, 9.547, 20.654], [5.063, 7.871, 17.378], [5.786, 0.363, 24.752], [10.116, 6.166, 18.692], [5.292, 9.675, 21.109], [8.33, 5.052, 19.058], [6.04, 2.764, 16.666], [-0.03, 1.641, 15.88], [2.051, 1.022, 20.665], [9.586, 8.375, 15.315], [7.535, 4.619, 23.859], [3.972, 1.175, 16.376], [6.066, 1.244, 22.447], [7.939, 2.422, 18.549], [3.319, 6.414, 20.456], [6.296, 3.058, 24.342], [8.927, 6.352, 23.871], [3.452, 1.246, 22.498], [3.654, 6.334, 24.383], [2.901, 0.309, 17.788], [2.328, 1.442, 24.145], [0.048, 10.65, 20.652], [6.371, 6.87, 16.076], [1.354, 10.442, 16.433], [4.223, 4.984, 13.982], [10.116, 0.6, 14.247], [1.374, 9.43, 14.339], [10.185, 5.532, 13.626], [4.234, 10.563, 14.186], [6.853, 2.697, 14.365], [1.925, 5.377, 14.974], [7.536, 8.437, 20.115], [7.676, 4.513, 15.161], [7.18, 0.869, 16.905], [9.464, 5.595, 16.805], [7.296, 7.911, 13.961], [8.47, 9.837, 14.065], [8.659, 6.376, 14.956], [3.826, 6.436, 17.182], [-0.094, 8.879, 17.103], [1.652, 1.475, 13.071], [1.786, 2.953, 21.111], [1.41, 4.855, 18.77], [0.74, 3.092, 14.455], [10.834, 7.291, 12.604], [5.1, 1.089, 11.813]]}, "run_times": ["melt and quench of 2 cells with the learned potential PET-MAD, 64 runs (168 atoms): 2,308 to 5,326 s each on 4 vCPUs (AMD EPYC, Intel Xeon).", "r²SCAN relaxation, 125 runs (168 atoms): 147 to 1,434 s each on 16 vCPUs (AMD EPYC, Intel Xeon).", "HSE06 single point, 4 runs (168 atoms): 546 to 1,213 s each on 16 vCPUs (AMD EPYC, Intel Xeon)."]}